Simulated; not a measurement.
{"subject": "Diffusion of one Zr adatom at a close-packed step of V(110)", "series": ["Adatoms at a close-packed step of V(110), in which the adatom changes", "Zr adatoms at a close-packed step of metals' bcc (110) faces, in which the substrate's metal changes"], "substrate": "The cell has V₈₀ and one adatom, in 10.25 × 11.07 Å at 90°, and is 24.1 Å high. It was cut from the bcc crystal (a = 2.959 Å in PBEsol), with close-packed rows along x, and its lowest 40 atoms are held. The slab is the vicinal (5 4 1) face, whose straight steps have no kinks and lie only four or five rows apart. In PBEsol the slab's moments of over 0.3 μB are all parallel. The clean slab was relaxed in each semilocal method, also from one random shake, which found nothing lower by over 0.02 eV. No other reconstruction was tried, whatever the real face does.", "method": {"PBEsol": "Plane-wave PAW in the DFT code, with a cutoff of 420 eV (the middle of a smooth one), 3 × 3 k-points centred on Γ, Gaussian smearing of 0.15 eV extrapolated to zero, and a dipole correction. Spin is collinear, with a free moment. Each site and saddle is converged to 0.03 eV/Å on DFT's own forces, and each saddle's DFT curvature along its path is negative or nearly zero, unless a doubt says otherwise. Forces had an SCF tolerance of 1e-6 eV an atom, which is looser than the default. Each energy had the default, and the program's search for lower electronic states. In a magnetic slab that search keeps the order of the slab's moments.", "r²SCAN+rVV10": "Converged in the same way at its own lattice constant (+0.6%), with a cutoff of 450 eV. PBEsol's points didn't give its barriers, so it had a search of its own, from those paths.", "RPBE": "Converged in the same way at its own lattice constant (+2.1%), with a cutoff of 420 eV. PBEsol's points didn't give its barriers, so it had a search of its own, from those paths.", "search": "The learned potential PET-OMat-S v1.0.0 and then PET-OMAD-S v1.0.0, corrected to this case's 70 PBEsol points, proposed the structures. From 21 unlike places it found 5 sites and traced 7 paths between sites, and 2 exchanges with one surface atom, of which DFT followed the lowest if it came within about 0.6 eV of the hops. Every energy here is DFT's, but which sites a saddle joins, and the stability of each point in other directions, rest on that corrected potential.", "left_out": "The energies have no zero-point or thermal part, and no spin–orbit coupling. The cell is neutral, and the surface has no defects but those named."}, "known_errors": ["Against 5 measured barriers along steps, r²SCAN+rVV10's median error is 35% (0.27 eV), and against 10 measured Ehrlich–Schwoebel barriers it is 0.15 eV (120% of their mean size), with 0.68 eV the worst. PBEsol's are 39% and 136%, and RPBE's 30% and 98%. Always guessing the median measured value would err by 18% and 0.05 eV (44%), so both miss our marks. It was noticed afterwards that one measured descent probably counts from a trap at the step's brink. Counted so, r²SCAN+rVV10's median error falls to 0.10 eV (85%), which still misses. Real steps have kinks, at which descent can be easier. On flat faces, mostly of metals, r²SCAN+rVV10's barriers have a median error of 26% against 87 measurements, which misses our mark of 20%.", "Against 26 measured adsorption energies of metal atoms, nearly all on metals, r²SCAN+rVV10's median error is 26% (0.53 eV; always guessing the measured median gives 15%), and it binds too strongly in 21. That misses our mark of 10%.", "A harder search from other starts, begun on another potential, was made for 7 random cases of this sort (1 slower one had not ended, and may do worse). It changed none of 27 barriers by over 0.03 eV, and 1 more had a value in only one of the searches. Rearranged structures are only met by chance, and it met one over 0.1 eV below the usual search's lowest in none of those cases.", "In 4 random cases at steps, one more layer with a finer k-mesh and more vacuum changed barriers by a mean of 0.02 eV (4% of their mean size) and at most 0.05 eV, and adsorption energies by a mean of 0.01 eV (1% or less of their mean size) and at most 0.01 eV. It changed one case's Ehrlich–Schwoebel barriers by more, from +0.09 to -0.06 eV by a hop, and from -0.07 to -0.16 by exchange. Wider terraces weren't tried. "], "meanings": "An adsorption energy is from the clean slab and the free atom, and is negative where the atom binds. The terrace's hop runs along the step, between the first and second rows behind the edge's own. A barrier for descending counts from the lowest site at the brink, or from the terrace's if the brink has none. An Ehrlich–Schwoebel barrier is the descent's saddle less that of the terrace's hop. In an exchange the adatom takes the place of an atom of the edge, and pushes it out to the step's foot. Exchange on the terrace and along the foot isn't covered, though on some (100) faces it is the terrace's easier move. Here the descents count from the brink in PBEsol and RPBE, but from the terrace in r²SCAN+rVV10, so those barriers aren't like for like.", "doubts": ["Some of these results are doubtful; see the notes after them."], "energies_eV": {"barrier for hopping on the terrace": {"PBEsol": 0.106, "RPBE": 0.118}, "barrier for hopping along the step's foot": {"PBEsol": 0.205, "r²SCAN+rVV10": 0.386, "RPBE": 0.232}, "barrier for descending by a hop": {"PBEsol": 1.214, "r²SCAN+rVV10": 1.762, "RPBE": 1.25}, "Ehrlich–Schwoebel barrier, by a hop": {"r²SCAN+rVV10": 1.637, "RPBE": 1.318}, "barrier for descending by exchange": {"PBEsol": 0.351, "r²SCAN+rVV10": 0.784, "RPBE": 0.365}, "Ehrlich–Schwoebel barrier, by exchange": {"r²SCAN+rVV10": 0.66, "RPBE": 0.433}, "energy at the step's foot, from the terrace": {"r²SCAN+rVV10": -0.649, "RPBE": -0.854}, "adsorption energy at the step's foot": {"PBEsol": -7.301, "r²SCAN+rVV10": -6.218, "RPBE": -6.079}}, "agreement_between_methods": ["The barrier for hopping along the step's foot spans 0.181 eV among these 3 methods, or 66% of their mean size.", "The adsorption energy at the step's foot spans 1.222 eV among these 3 methods, or 19% of their mean size.", "Of descent by a hop and descent by exchange, descent by exchange is lower in PBEsol, r²SCAN+rVV10 and RPBE.", "They agree on the sign of each energy that more than one of them gives."], "rates_per_second": {"about": "At 25, 100, 250 and 400 °C, for crossing one copy of that saddle from the site that its barrier counts from, by transition-state theory with no tunnelling or recrossing. Every method takes PBEsol's prefactors, which treat the adatom alone, on a held slab, as a quantum harmonic oscillator. The prefactors haven't been checked against measurements, and an error of 0.1 eV in a barrier changes a rate 49-fold at 25 °C and 5.6-fold at 400 °C.", "hopping on the terrace": {"prefactor": "2.1e12, 2.0e12, 2.0e12, 2.0e12 (from vibrations of 1.7, 2.0 and 5.5 THz at the site, and 1.8 and 5.2 THz across the saddle)", "note": "The barrier is under 3 kT from 250 °C in PBEsol, r²SCAN+rVV10 and RPBE. The motion is then no longer by separate hops, and the rate is only a scale.", "PBEsol": "3.3e10, 7.6e10, 1.9e11, 3.3e11", "r²SCAN+rVV10": "1.6e10, 4.3e10, 1.3e11, 2.4e11", "RPBE": "2.1e10, 5.2e10, 1.5e11, 2.7e11", "fastest_over_slowest": "2, 1.8, 1.5, 1.4"}, "hopping along the step's foot": {"prefactor": "2.1e12, 2.1e12, 2.1e12, 2.1e12 (from vibrations of 2.1, 3.0 and 5.1 THz at the site, and 3.1 and 4.8 THz across the saddle)", "PBEsol": "7.3e8, 3.6e9, 2.3e10, 6.2e10", "r²SCAN+rVV10": "6.4e5, 1.3e7, 4.1e8, 2.7e9", "RPBE": "2.6e8, 1.6e9, 1.2e10, 3.9e10", "fastest_over_slowest": "1.1e3, 2.8e2, 55, 23"}, "descending by a hop": {"prefactor": "2.1e12, 2.1e12, 2.1e12, 2.1e12 (from vibrations of 1.8, 2.0 and 5.5 THz at the site, and 1.9 and 4.8 THz across the saddle)", "PBEsol": "6.3e-9, 8.4e-5, 4.2e0, 1.7e3", "r²SCAN+rVV10": "3.5e-18, 3.3e-12, 2.2e-5, 1.3e-1", "RPBE": "1.6e-9, 2.7e-5, 1.9e0, 9.1e2", "fastest_over_slowest": "1.8e9, 2.5e7, 1.9e5, 1.3e4"}, "descending by exchange": {"prefactor": "2.1e12, 2.0e12, 2.0e12, 2.0e12 (assumed to be that for hopping on the terrace, so these rates may be tenfold off or more)", "PBEsol": "2.4e6, 3.7e7, 8.5e8, 4.8e9", "r²SCAN+rVV10": "1.1e-1, 5.3e1, 5.7e4, 2.8e6", "RPBE": "1.4e6, 2.4e7, 6.2e8, 3.8e9", "fastest_over_slowest": "2.1e7, 7.0e5, 1.5e4, 1.7e3"}}, "sites_and_saddles_in_PBEsol": {"terrace site": {"nearest_neighbours_A": "1 V at 2.29", "distance_beyond_the_edge's_row_A": -4.15, "height_over_the_edge's_row_A": 2.05, "most_displaced_atom_of_the_slab": "V, by 0.20 Å", "adatom's_Bader_charge_e": 0.36, "adatom's_Hirshfeld_moment_muB_along_the_top_layer's": 0.01, "change_in_the_work_function_eV": -0.55, "atoms_around_the_adatom_A": "Zr 0.00 0.00 0.00; V 0.63 0.32 -2.18; V -1.09 -2.02 -1.58; V -2.01 0.32 -2.01; V 1.43 -2.12 -1.55; V -0.31 2.66 -2.31; V 3.18 0.21 -1.92; V -0.30 -1.28 -3.79; V 2.33 2.63 -2.30"}, "saddle on the terrace": {"energy_over_the_terrace_site_eV": 0.106, "nearest_neighbours_A": "1 V at 2.47, 1 V at 2.48, 1 V at 2.91", "distance_beyond_the_edge's_row_A": -3.64, "height_over_the_edge's_row_A": 2.06, "most_displaced_atom_of_the_slab": "V, by 0.27 Å", "adatom's_Bader_charge_e": 0.37, "adatom's_Hirshfeld_moment_muB_along_the_top_layer's": 0.01, "change_in_the_work_function_eV": -0.59, "adatom's_rough_share_of_the_motion_along_the_path": 0.93, "atoms_around_the_adatom_A": "Zr 0.00 0.00 0.00; V -0.63 0.85 -2.23; V 0.29 -1.73 -1.75; V 1.94 0.67 -2.06; V -2.24 -1.51 -1.63; V 2.81 -1.64 -1.64; V -3.15 0.78 -2.07; V 1.15 3.08 -2.40; V 1.15 -0.79 -3.86; V -1.42 -3.73 -1.29"}, "site at the brink": {"energy_over_the_terrace_site_eV": 0.148, "nearest_neighbours_A": "1 V at 2.28", "distance_beyond_the_edge's_row_A": -1.76, "height_over_the_edge's_row_A": 1.99, "most_displaced_atom_of_the_slab": "V, by 0.33 Å", "adatom's_Bader_charge_e": 0.37, "adatom's_Hirshfeld_moment_muB_along_the_top_layer's": 0.0, "change_in_the_work_function_eV": -0.54, "atoms_around_the_adatom_A": "Zr 0.00 0.00 0.00; V 0.67 0.31 -2.16; V -0.92 -2.07 -1.59; V -1.98 0.32 -1.98; V 1.49 -2.08 -1.55; V -0.31 2.67 -2.33; V 3.19 0.17 -1.88; V -0.22 -1.34 -3.75"}, "saddle of the descent by a hop": {"energy_over_the_terrace_site_eV": 1.363, "nearest_neighbours_A": "1 V at 2.33, 1 V at 2.42", "distance_beyond_the_edge's_row_A": 0.59, "height_over_the_edge's_row_A": 1.56, "most_displaced_atom_of_the_slab": "V, by 0.46 Å", "adatom's_Bader_charge_e": 0.38, "adatom's_Hirshfeld_moment_muB_along_the_top_layer's": -0.03, "change_in_the_work_function_eV": -0.51, "adatom's_rough_share_of_the_motion_along_the_path": 0.88, "atoms_around_the_adatom_A": "Zr 0.00 0.00 0.00; V 1.41 0.35 -1.82; V -1.51 0.42 -1.85; V 0.32 2.56 -1.88; V 0.26 -1.35 -3.15; V -0.52 1.10 -3.77; V -2.34 2.77 -1.94"}, "saddle of the descent by exchange": {"energy_over_the_terrace_site_eV": 0.5, "nearest_neighbours_A": "1 V at 2.53, 1 V at 2.54, 1 V at 2.65, 1 V at 2.84", "distance_beyond_the_edge's_row_A": -0.86, "height_over_the_edge's_row_A": 1.55, "most_displaced_atom_of_the_slab": "V, by 0.97 Å, with its neighbours 1 V at 2.05, 1 Zr at 2.53 Å", "adatom's_Bader_charge_e": 0.33, "adatom's_Hirshfeld_moment_muB_along_the_top_layer's": 0.0, "change_in_the_work_function_eV": -0.46, "adatom's_rough_share_of_the_motion_along_the_path": 0.24, "atoms_around_the_adatom_A": "Zr 0.00 0.00 0.00; V -0.32 -2.11 -1.35; V -1.16 1.36 -1.81; V 1.54 1.28 -1.73; V 2.26 -1.14 -1.30; V -2.70 -0.98 -1.32; V 0.61 -0.39 -3.26; V -1.95 -0.37 -3.41"}, "site at the step's foot": {"nearest_neighbours_A": "1 V at 2.50, 1 V at 2.70, 1 V at 2.71, 1 V at 2.75", "distance_beyond_the_edge's_row_A": 2.57, "height_over_the_edge's_row_A": 0.18, "most_displaced_atom_of_the_slab": "V, by 0.16 Å", "adatom's_Bader_charge_e": 0.41, "adatom's_Hirshfeld_moment_muB_along_the_top_layer's": 0.0, "change_in_the_work_function_eV": -0.28, "atoms_around_the_adatom_A": "Zr 0.00 0.00 0.00; V -0.41 -1.56 -1.91; V -0.45 2.60 -0.59; V 1.22 0.89 -2.25; V -1.36 0.87 -2.23; V 2.18 -1.49 -1.79; V 2.00 2.42 -0.61; V -2.96 -1.46 -1.77; V -2.98 2.37 -0.70; V 0.42 -0.65 -4.06; V 0.46 -3.88 -1.37"}, "saddle along the step's foot": {"energy_over_the_terrace_site_eV": -0.824, "nearest_neighbours_A": "1 V at 2.53, 1 V at 2.73, 1 V at 2.75, 1 V at 2.85, 1 V at 2.92", "distance_beyond_the_edge's_row_A": 2.59, "height_over_the_edge's_row_A": 0.15, "most_displaced_atom_of_the_slab": "V, by 0.20 Å", "adatom's_Bader_charge_e": 0.44, "adatom's_Hirshfeld_moment_muB_along_the_top_layer's": -0.01, "change_in_the_work_function_eV": -0.26, "adatom's_rough_share_of_the_motion_along_the_path": 0.82, "atoms_around_the_adatom_A": "Zr 0.00 0.00 0.00; V 0.31 0.95 -2.33; V 1.25 -1.54 -1.88; V -1.38 -1.49 -1.85; V 0.99 2.61 -0.56; V -1.29 2.56 -0.56; V -2.25 0.88 -2.14; V 2.77 0.91 -2.10; V -0.56 -3.77 -1.36; V -0.57 -0.64 -4.05"}}, "clean_surface": {"work_function_eV": {"PBEsol": 4.48, "r²SCAN+rVV10": 4.45, "RPBE": 4.24}, "largest_Hirshfeld_moment_of_an_atom_muB": {"PBEsol": 0.64, "r²SCAN+rVV10": 2.31, "RPBE": 1.67}}, "free_atom": {"moment_muB": {"PBEsol": 4.0, "r²SCAN+rVV10": 4.0, "RPBE": 2.0}, "note": "Each is that method's lowest state, while the real atom has 2 unpaired electrons (by ASE's table)."}, "notes_on_the_results": {"doubts": ["The search in r²SCAN+rVV10 ended with a site or path that DFT hadn't converged and that might change a barrier.", "At the saddle along the step's foot the curvature along the estimated path is +0.23 eV/Å² in RPBE, so it may be a shallow dip beside a slightly higher saddle.", "For the saddle on the terrace and saddle along the step's foot, the program warned in r²SCAN+rVV10 that a lower magnetic order may exist.", "For the saddle of the descent by a hop, the program warned in r²SCAN+rVV10 that it couldn't confirm the electronic state as the lowest.", "For the clean slab, the program warned in RPBE of saddle point."]}, "run_times": ["r²SCAN+rVV10 relaxation of a bulk metal in the DFT code (1 atoms): 10 s on 8 vCPUs (AMD EPYC).", "r²SCAN+rVV10 relaxation of a clean slab (80 atoms): 12,886 s on 16 vCPUs (AMD EPYC).", "PBEsol relaxation of a bulk metal in the DFT code (1 atoms): 11 s on 8 vCPUs (AMD EPYC).", "PBEsol relaxation of a clean slab, 2 runs (80 atoms): 578 to 2,533 s each on 16 vCPUs (Intel Xeon).", "search for sites and paths on the learned potential PET-OMat-S v1.0.0 (81 atoms): 290 s on 8 vCPUs (Intel Xeon).", "PBEsol single points that steer the search in the DFT code, 18 runs (81 atoms): 21 to 54 s each on one H100.", "search for sites and paths on the learned potential PET-OMAD-S v1.0.0, corrected to the DFT points so far, 12 runs (81 atoms): 191 to 1,383 s each on 8 vCPUs (AMD EPYC, Intel Xeon).", "PBEsol points that settle a minimum, and its search for lower states, in the DFT code, 4 runs (81 atoms): 60 to 92 s each on one H100.", "PBEsol points that settle a saddle, and its search for lower states, in the DFT code, 5 runs (81 atoms): 57 to 72 s each on one H100.", "PBEsol single point of a clean slab, with the search for lower states, in the DFT code (80 atoms): 1,131 s on 16 vCPUs (Intel Xeon 6975P-C).", "PBEsol states of a free atom in the DFT code (1 atoms): 100 s on 8 vCPUs (AMD EPYC).", "PBEsol single points for the adatom's vibrations in the DFT code, 6 runs (81 atoms): 35 to 42 s each on one H100.", "r²SCAN+rVV10 single point of a clean slab, with the search for lower states, in the DFT code (80 atoms): 1,281 s on 16 vCPUs (AMD EPYC 9755).", "r²SCAN+rVV10 states of a free atom in the DFT code (1 atoms): 291 s on 8 vCPUs (AMD EPYC).", "r²SCAN+rVV10 points that settle a minimum, and its search for lower states, in the DFT code, 5 runs (81 atoms): 94 to 285 s each on one H100.", "r²SCAN+rVV10 points that settle a saddle, and its search for lower states, in the DFT code, 13 runs (81 atoms): 113 to 1,248 s each on one H100.", "r²SCAN+rVV10 single points that steer the search in the DFT code, 10 runs (81 atoms): 55 to 86 s each on one H100.", "search for sites and paths on the learned potential PET-OMAD-S v1.0.0, corrected to the DFT points so far (81 atoms): 446 s on 16 vCPUs (Intel Xeon).", "RPBE relaxation of a bulk metal in the DFT code (1 atoms): 10 s on 8 vCPUs (AMD EPYC).", "RPBE relaxation of a clean slab, 2 runs (80 atoms): 607 to 1,824 s each on 16 vCPUs (AMD EPYC 9755, Intel Xeon 6975P-C).", "RPBE single point of a clean slab, with the search for lower states, in the DFT code (80 atoms): 1,165 s on 16 vCPUs (Intel Xeon 6975P-C).", "RPBE states of a free atom in the DFT code (1 atoms): 22 s on 8 vCPUs (AMD EPYC).", "RPBE points that settle a minimum, and its search for lower states, in the DFT code, 3 runs (81 atoms): 105 to 269 s each on one H100.", "RPBE points that settle a saddle, and its search for lower states, in the DFT code, 6 runs (81 atoms): 157 to 412 s each on one H100.", "RPBE single points that steer the search in the DFT code, 6 runs (81 atoms): 50 to 156 s each on one H100."]}